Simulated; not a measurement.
{"formula": "MnRhSi", "space_group": "P-62m", "property": "optical response and colour of a metal", "method": {"name": "r²SCAN", "program": "dft", "known_error": "In our tests on 21 metals, its reflectance near 633 nm missed the measured one by 4 percentage points in the median, but by 19 to 28 in copper, TiN and AuAl₂, and in an earlier test by 38 in VN."}, "notes": ["The spectrum is that of independent particles, without local fields or spin–orbit coupling. The free electrons' damping isn't calculated, but taken as 0.1 eV. The transitions between bands are smeared by 0.1 eV, and their lifetimes, which would smooth peaks and dips, are left out.", "A reflectance is a flat surface's at normal incidence, and the colour is that of its mirror reflection in daylight. They and ε are means over polarisations. The film is free-standing and has that mean ε, and the sunlight is AM1.5G. The sphere is far smaller than the wavelength, and a value for a range is a mean over photon energy. The dip is the lowest clear local minimum from 390 to 750 nm, and its place is only rough.", "These are the figures of the magnetic order that is given, and can change much with that order. The plasma energy and colour can be far off if the moments are false.", "The lowest plasmon is taken as the first energy at which ε₁ rises through zero with an ε₂ under 2, or under 5 if that zero is sharp. The strongest peak of energy loss can lie far higher. Over 8 eV ε₁ often grazes zero, so the plasmon can be many eV wide, and another zero could have counted. Its energy hasn't been tested against measurement.", "The remaining notes are on the crystal's structure and ground state.", "r²SCAN can give a metal moments that are too large, or that the real one lacks, and can choose the wrong order.", "r²SCAN's large moments on Mn made several metals' volumes over 5% too large in our tests."], "structure": {"cell": {"a": 6.363, "c": 3.545}, "sites": [["Mn", "3f", 0.4071, 0, 0], ["Rh", "3g", 0.7424, 0, 0.5], ["Si", "1a", 0, 0, 0], ["Si", "2d", "1/3", "2/3", 0.5]], "relaxed_in": "r²SCAN", "starting_structure": "a calculated one from the Open Quantum Materials Database"}, "values": {"unscreened_plasma_energy_of_free_electrons_eV": 3.59, "least_unscreened_plasma_energy_over_polarisations_eV": 2.46, "polarisation_of_plasmon_and_onset": "along c", "lowest_plasmon_eV": 19.56, "interband_onset_eV": null, "reflectance_percent": {"450 nm": 49, "550 nm": 45, "633 nm": 49, "650 nm": 50}, "permittivity_at_633_nm": {"ε1": 4.5, "ε2": 17}, "dip_in_reflectance": {"wavelength_nm": 560, "reflectance_percent": 45}, "interband_ε2": {"0.5 eV": 32, "0.75 eV": 21, "1 eV": 27, "1.25 eV": 25, "1.5 eV": 24, "2 eV": 16, "3 eV": 19, "5 eV": 8.1}, "colour_CIELAB": {"L*": 73, "a*": 3, "b*": -3, "C*": 4}, "sunlight_absorbed_by_an_opaque_piece_percent": 47, "daylight_through_a_10_nm_film_percent": 26, "width_of_hyperbolic_range_eV": 0.22, "absorption_of_a_small_sphere_in_water_um2_per_um3": {"400 to 700 nm": 13, "700 to 1350 nm": 4.9}, "mean_interband_ε2_from_800_to_2500_nm": 25}, "ground_state": {"method": "r²SCAN", "program": "dft", "energy_above_hull_meV_per_atom": 0, "magnetic_order": "ferromagnetic"}, "notes_on_the_results": {"notes": ["The free electrons' plasma energy is 3.59 eV (2.5 across c and 5.1 along c). The plasmon is given for light polarised along c, where the crystal conducts best. That polarisation's ε₁ first rises through zero at 2.06 eV, but with an ε₂ of 9.5 that is too damped to count as a plasmon. The lowest zero that is sharp, or has little loss, is the plasmon at 19.56 eV.", "Up to 8 eV, the mean ε₂ of the transitions between bands has a local peak of 27 at 1.1 eV. For light polarised along c, the ε₂ of the transitions between bands is already over 1 at 0.3 eV, the lowest energy that is looked at, so no onset is given. A clear window, in which it stays under 1 just above the plasmon, is looked for only where the plasmon lies under 5 eV.", "At 633 nm, by axis, ε is 7.9 + 20i across c and −2.4 + 10i along c.", "The absorption of a small sphere of it in water has no strong, clear peak between 0.5 and 5 eV, but rises to 55 μm² per μm³ by 5 eV. The sphere's plasmon needs ε₁ near −3.5 and a small ε₂.", "From 0.65 eV to 0.87 eV the crystal is hyperbolic: ε₁ is negative for one polarisation and positive for another, and in both larger in size than ε₂. The loss matters least at 0.76 eV, where ε is 26 + 22i across c and −43 + 28i along c. Its lower end is set by the positive ε₁, and just beyond it ε is 19 + 19i across c. Its upper end is set by the positive ε₁, and just beyond it ε is 28 + 28i across c."]}, "run_times": {"this_property": ["r²SCAN single point with independent-particle optics (9 atoms, 896 k-points, 131 bands, k·p interpolation between the k-points, spin-polarised): 4.2 min on 4 vCPUs (AMD EPYC)."]}}